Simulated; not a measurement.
{"formula": "MgTi", "space_group": "Pmmn", "property": "electric field gradients and quadrupole couplings", "method": {"name": "r²SCAN", "program": "dft", "known_error": "In our tests on 74 crystals, none a known magnet or with a U, 83 quadrupole couplings lay typically 10% from the measured ones, but small ones can be far off, and in four salts with nearly degenerate d orbitals Fe's Mössbauer splittings were mostly 1.6 to 3 times too large."}, "notes": ["The gradients are for atoms at rest. Vzz is the tensor's principal value of largest size. A coupling is the size of eQVzz/h, for the isotope's tabulated quadrupole moment Q (Stone, IAEA, INDC(NDS)-0833, 2021). A site's number counts its element's sites in the structure's order.", "The remaining notes are on the crystal's structure and ground state.", "r²SCAN can give a metal moments that are too large, or that the real one lacks, and can choose the wrong order."], "caution": "Some of these results are doubtful; see the notes after them.", "structure": {"origin_choice": 2, "cell": {"a": 2.93, "b": 4.883, "c": 10.955}, "sites": [["Mg", "2a", 0.25, 0.25, 0.0591], ["Mg", "2b", 0.25, 0.75, 0.211], ["Ti", "2a", 0.25, 0.25, 0.5409], ["Ti", "2b", 0.25, 0.75, 0.6785]], "relaxed_in": "r²SCAN", "starting_structure": "a calculated one from the Open Quantum Materials Database"}, "values": {"sites": {"Mg1": {"Vzz_1e21_V_per_m2": -0.5, "asymmetry": 0.2, "isotope": "25Mg", "quadrupole_coupling_size_MHz": 2.39, "highest_NQR_line_MHz": 0.711}, "Mg2": {"Vzz_1e21_V_per_m2": -0.68, "asymmetry": 0.76, "isotope": "25Mg", "quadrupole_coupling_size_MHz": 3.29, "highest_NQR_line_MHz": 0.907}, "Ti1": {"Vzz_1e21_V_per_m2": 2.63, "asymmetry": 0.67, "Vzz_axis": "along c", "isotope": "49Ti", "quadrupole_coupling_size_MHz": 15.7, "highest_NQR_line_MHz": 3.21}, "Ti2": {"Vzz_1e21_V_per_m2": 1.56, "asymmetry": 0.2, "Vzz_axis": "along b", "isotope": "49Ti", "quadrupole_coupling_size_MHz": 9.32, "highest_NQR_line_MHz": 1.99}}}, "ground_state": {"method": "r²SCAN", "program": "dft", "energy_above_hull_meV_per_atom": 55, "magnetic_order": "antiferromagnetic", "kind_of_order_is_decided_in_this_method": false}, "notes_on_the_results": {"notes": ["At Mg1 and Mg2, a coarser mesh of k-points may change the gradient by up to a quarter, or by 0.04 × 10²¹ V/m² where it is small.", "The gradients are those of the magnetic state, whose order, uneven filling of the orbitals or slight distortion can give a site a gradient or an asymmetry that the structure's symmetry forbids. Where it makes a site's atoms differ, the largest is given. Vzz runs from −0.50 to −0.44 at Mg1 and from −0.68 to −0.62 at Mg2. An NQR line leaves out the hyperfine field of that order, which would split it.", "The remaining notes are on the crystal's structure and ground state.", "Another structure of this formula, one from Alexandria in space group Cmme, lies 27 meV per atom below the crystal.", "The magnetic order is undecided, since the lowest states are too close to rank with confidence.", "In its magnetic order, a distortion shifts atoms by up to 0.03 Å, which is averaged out in the structure that is given."]}, "run_times": {"this_property": ["r²SCAN single point with electric field gradients, 2 runs (32 atoms, spin-polarised): 87 s (168 k-points) and 2.6 min (90 k-points) on 16 vCPUs."]}}